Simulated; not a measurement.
{"formula": "BaTe", "space_group": "Fm-3m", "property": "surface energy and band edges", "of": {"face": "(1 0 0)", "termination": "BaTe, with BaTe at 3.51 Å beneath it as cut"}, "method": {"name": "r²SCAN+rVV10 on a slab, with HSE06 for the band edges that are marked so", "program": "dft", "known_error": "In our tests on ten faces, ionisation energies were on average 0.4 eV off in HSE06 and 0.8 in r²SCAN, and up to 1.1 and 1.7 too low (MgO), and seven faces' affinities 0.3 and 0.4 eV off on average, and up to 0.9 and 1.2; the surface energy is untested."}, "notes": ["The cut breaks 8.1 Ba–Te (3.51 Å) bonds per nm², for the two new faces together.", "The slab is bare and stoichiometric. A learned potential (PET-OMat) chose its cut and starting positions, from which r²SCAN+rVV10 relaxed it, with its middle held. A reconstruction may have been missed.", "The remaining notes are on the crystal's structure and ground state.", "The gap in r²SCAN+rVV10 is typically 20 to 30% too narrow, by our tests.", "With spin–orbit coupling a gap in r²SCAN+rVV10 is usually too narrow, so it needn't be nearer the real one than the gap without."], "structure": {"cell": {"a": 7.016}, "sites": [["Ba", "4a", 0, 0, 0], ["Te", "4b", 0.5, 0.5, 0.5]], "relaxed_in": "r²SCAN+rVV10", "starting_structure": "a measured one from the Crystallography Open Database", "slab": {"atoms": 12, "thickness_A": 21.0, "surface_cell": {"a": 4.96, "b": 4.96, "gamma": 90.0}}}, "values": {"surface_energy_J_per_m2": 0.38, "ionisation_energy_eV": 4.58, "electron_affinity_eV": 2.66, "ionisation_energy_hse06_eV": 4.78, "electron_affinity_hse06_eV": 2.48, "gap_at_face_eV": 1.91, "tensile_surface_stress_averaged_over_directions_N_per_m": 0.5, "outer_atoms_move_out_from_slab_middle_A": {"Ba": -0.07, "Te": 0.01}}, "measured": ["Measured on BaTe (cubic, Fm-3m): electron affinity 1.43 eV (298 K).", "Measured on BaTe (cubic, Fm-3m): ionisation energy 4.8 eV (298 K, photoelectric threshold)."], "ground_state": {"method": "r²SCAN+rVV10", "program": "dft", "energy_above_hull_meV_per_atom": 0, "magnetic_order": "none"}, "notes_on_the_results": {"notes": ["The values leave out spin–orbit coupling, which takes the crystal's gap from 1.91 to 1.65 eV, and can move both band edges."]}, "run_times": {"this_property": ["The learned potential PET-OMat, first guess at the structure, which DFT may not use (2 atoms): 8 s on 4 vCPUs (Intel Xeon).", "The learned potential PET-OMat, screening and relaxations of candidate slabs, 3 runs (at most 128 atoms): from 23 s (1 face) to 40 s (8 faces) on 16 vCPUs (AMD EPYC), summing to 91 s.", "r²SCAN+rVV10 relaxation in a fixed cell, 2 runs (16 k-points, cell with vacuum): 19 s (8 atoms, 5 steps) and 22 s (12 atoms, 4 steps) on 4 vCPUs (AMD EPYC).", "r²SCAN+rVV10 relaxation in a fixed cell, 8 runs (cell with vacuum): from 10 s (12 atoms, 12 k-points, 4 steps) to 87 s (56 atoms, 6 k-points, 5 steps) on 16 vCPUs (AMD EPYC), summing to 4.3 min.", "r²SCAN+rVV10 single point, 14 runs: from 6 s (2 atoms, 175 k-points) to 35 s (20 atoms, 9 k-points, cell with vacuum) on 4 vCPUs (AMD EPYC), summing to 3.5 min.", "r²SCAN+rVV10 single point, 6 runs (cell with vacuum): from 14 s (24 atoms, 9 k-points) to 47 s (56 atoms, 6 k-points) on 16 vCPUs (AMD EPYC), summing to 2.5 min.", "r²SCAN+rVV10 single point with band energies, 5 runs (cell with vacuum): from 12 s (12 atoms, 25 k-points, bands at 17 k-points) to 2.2 min (56 atoms, 6 k-points, bands at 14 k-points) on 16 vCPUs (AMD EPYC), summing to 4.2 min.", "r²SCAN+rVV10 single point with band energies (2 atoms, 5×5×5 k-mesh, bands at 1 k-point): 5 s on 4 vCPUs (AMD EPYC).", "HSE06 single point with band energies (2 atoms, 5×5×5 k-mesh, bands at 1 k-point): 4 s on 16 vCPUs (AMD EPYC).", "HSE06 single point, 5 runs (cell with vacuum): from 13 s (8 atoms, 9 k-points) to 75 s (40 atoms, 2 k-points) on 16 vCPUs (AMD EPYC), summing to 3.2 min.", "Together these used 4.5 vCPU-hours.", "These runs were for 5 cuts of its faces together."]}}